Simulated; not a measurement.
{"formula": "MgMn3Pt12", "space_group": "P4/mmm", "property": "plasma frequency and Fermi velocity", "method": {"name": "r²SCAN", "program": "The DFT code and BoltzTraP2 26.3.1", "known_error": "In our tests on 28 metals, its plasma frequencies missed the measured ones by 13% in the median and were mostly too high, most of all in the magnets Fe and FeSn, at 1.7 and 2.6 times the measured."}, "notes": ["BoltzTraP2 interpolated the bands from 1467 irreducible k-points. The sums over the Fermi surface are at 300 K, without spin–orbit coupling. The plasma frequency is Drude's, unscreened. All electrons are taken to have one mean free path λ, which isn't calculated. Correlations that make electrons heavier are left out.", "These are the figures of the magnetic order that is given, and can change much with that order.", "The remaining notes are on the crystal's structure and ground state.", "r²SCAN can give a metal moments that are too large, or that the real one lacks, and can choose the wrong order."], "structure": {"cell": {"a": 3.911, "c": 15.679}, "sites": [["Mg", "1a", 0, 0, 0], ["Mn", "1b", 0, 0, 0.5], ["Mn", "2g", 0, 0, 0.2505], ["Pt", "1c", 0.5, 0.5, 0], ["Pt", "1d", 0.5, 0.5, 0.5], ["Pt", "2h", 0.5, 0.5, 0.2505], ["Pt", "4i", 0, 0.5, 0.1263], ["Pt", "4i", 0, 0.5, 0.3754]], "relaxed_in": "r²SCAN", "starting_structure": "a calculated one from the Alexandria database"}, "values": {"plasma_frequency_eV": 4.95, "rms_fermi_velocity_1e5_m_per_s": 4.39, "resistivity_times_mean_free_path_1e-16_ohm_m2": 9.74, "lowest_plasma_frequency_eV": 4.53, "highest_plasma_frequency_eV": 5.15, "resistivity_times_mean_free_path_along_best_axis_1e-16_ohm_m2": 9.02, "resistivity_times_mean_free_path_along_worst_axis_1e-16_ohm_m2": 11.6, "spin_polarisation_of_current_percent": 5}, "ground_state": {"method": "r²SCAN", "program": "dft", "energy_above_hull_meV_per_atom": 0, "magnetic_order": "ferromagnetic"}, "notes_on_the_results": {"notes": ["The plasma frequency is 5.15 eV in the ab plane and 4.53 along c, with a root mean square of 4.95.", "The resistivity times λ is 9.02 × 10⁻¹⁶ Ω m² in the ab plane and 11.6 along c, with a harmonic mean of 9.74.", "The mean plasma frequency is 3.59 eV for the majority spin and 3.41 eV for the minority spin, which add in squares. In these sums the two spins have 0.41 and 0.32 states per eV and atom, with root-mean-square velocities of 4.25 and 4.57 × 10⁵ m/s. With one relaxation time, the current's spin polarisation is 5%, in favour of the majority spin."]}, "run_times": {"this_property": ["r²SCAN single point with band energies, 20 runs (16 atoms, 1,152 k-points, spin-polarised): from 44 s (bands at 160 k-points) to 3.8 min (bands at 245 k-points) on 16 vCPUs, summing to 38 min.", "BoltzTraP2, band interpolation and Boltzmann transport, 5 runs (16 atoms, 26 bands): from 6 s (44 irreducible k-points) to 27 s (1,467 irreducible k-points) on 4 vCPUs (Intel Xeon), summing to 65 s.", "Together these used 10 vCPU-hours."]}}